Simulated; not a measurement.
{"formula": "Si", "crystal": "Si", "space_group": "Fd-3m", "property": "how much a point defect lowers the lattice thermal conductivity", "of": {"defect": "H between the atoms", "charge": 1, "unpaired_electrons": 0, "masses_amu": {"H": 1.0}, "1e20_per_cm3_as_percent_of_the_atoms": 0.2}, "series": ["Defects between the atoms in Si, at a charge of +1, as scatterers of heat", "H between the atoms in Si, at each charge, as a scatterer of heat", "H between the atoms in different crystals, at a charge of +1, as a scatterer of heat"], "method": {"programs": "VASP 6.6.1 for the forces, phono3py 4.13 for three-phonon scattering and the Boltzmann equation, FourPhonon 1.3 for four-phonon scattering, and our own scripts for the sum over the three lowest branches, isotope scattering (by Tamura's formula), relaxations, force constants and T-matrix", "steps": ["The defect's spin and starting structure were taken from a separate search of ours in VASP, among several structures. By that search's energies in r²SCAN, set against HSE06's band edges, this is its stable charge for Fermi levels from 0 to 0.84 eV above the valence-band top, in a gap of 1.14 eV.", "It was relaxed in r²SCAN in supercells of 64 and 216 sites, and from r²SCAN's structure in HSE06 and in PBEsol in 64, each at that method's own lattice constants, in a uniform background charge. Since one k-point can distort a defect in the small supercell, r²SCAN relaxed it there with 4 symmetric ones, and the force that one alone then leaves was taken out of the other two methods' relaxations. Its distances and stretching constants are given for the large supercell in r²SCAN, and for the small one in the other two.", "In each of those, force constants were calculated for the guest and its first neighbours, and for any far-moved or spin-bearing atoms and their neighbours, by moves of ±0.02 Å, with symmetry used for equivalent atoms. In r²SCAN's small supercell that was done for the nearest 21 atoms, out to about the second neighbours, and every method takes the outer ones' part from there. HSE06 and PBEsol take the change from the small supercell to the large one from r²SCAN. Further out, to about 11 Å, the change in the force constants comes from the defect's strain and the pure crystal's third-order constants.", "Each phonon's rate of scattering is the T-matrix's, which holds to all orders for one defect in an endless crystal (after Mingo and others, 2010). It's averaged over the defect's orientations, multiplied by the concentration, and added to the phonon's other rates. A rate that is given for a frequency is a weighted mean over the phonons within about 12% of it, each scaled to it as the fourth power (or within about 20% and as the square, for the pure crystal's). So near a sharp resonance it can be far from the rate at that very frequency. Mass and bonds interfere, so their separate parts don't add up to the whole. A resonance here is a frequency at which one scattering channel's phase shift rises through an odd multiple of π/2, where that channel scatters as strongly as it can. It may be sharp or very broad, and is counted only if the shift goes on by at least 0.1π before it falls back. The shifts are found with the crystal's spectrum smoothed over about 0.2% of its highest frequency, so a resonance that needs a sharper feature of that spectrum, such as a flat band's edge, isn't counted. In 200 tests on coarser grids of frequencies and wavevectors, 96% gave the same result within 3%. In the others the lowest resonance moved by up to 60%, or was found on only one grid.", "The pure crystal was relaxed in each method, at 0 K and with no thermal expansion. HSE06's was relaxed in r²SCAN with the hybrid's change in the forces and stress added, as found in a supercell of 64 atoms.", "Its harmonic force constants come from moving each atom by ±0.02 Å, in r²SCAN in a supercell of 216 atoms. HSE06's and PBEsol's are those, plus the method's own difference from r²SCAN in 64 atoms. Each supercell has one k-point, away from Γ, and a cutoff of 420 eV.", "Its third- and fourth-order constants were fitted to the forces in small, randomly shaken supercells, in r²SCAN and in PBEsol. HSE06 has no fit of its own. It takes r²SCAN's, with the third order multiplied by 1.02, the ratio of the two methods' cubic forces in one shaken supercell.", "The conductivity is the lattice's alone, with three-phonon, four-phonon and natural isotope scattering, and is a mean over directions unless one is named. Relaxation times were summed over a mesh of 29,791 wavevectors, except in the three lowest branches, which our own script summed over 6,000 distinct ones that crowd towards Γ. There the three- and four-phonon rates are interpolated, with the three-phonon ones near Γ calculated on meshes two and four times as fine. For longer waves than were calculated, both are taken to fall as the square of the frequency. What the full solution of the Boltzmann equation adds to the relaxation times' result was taken from a mesh of 9,261 wavevectors, and the tunnelling between branches was added."], "known_error": "This method missed our pass mark against measurements at 300 K. For 11 impurities that give few free carriers, r²SCAN's added thermal resistivity is typically off by a factor of 1.6, either way, where the mark was 1.5. The worst three are off by 2.5 to 3, and the conductivity itself typically by 22%. Of 21 pairs of their samples that differ clearly, 15 are in the right order. A twelfth impurity gave no result. No interstitial is in that check. It's much worse for dopants that give free carriers. For five in Si, 3C-SiC and GaN, the measured added resistivity is typically four times r²SCAN's, and can be far more, probably because the carriers' own scattering is left out. So these values aren't those of a crystal with that many free carriers. The change in the force constants is cut off beyond the nearest atoms, in every method alike. Against r²SCAN's own forces for a frozen sound wave, on ten dopants, that put the bonds' part of the scattering off by about 10% in the middle of the acoustic band, and by a typical factor of 1.5 (2.7 at worst) at the lowest frequencies tested, either way. Against published calculations of 12 defects, r²SCAN's added resistivity is within 40% for nine. For three shallow dopants it's about two to four times smaller than theirs, which we haven't explained."}, "results": {"r²SCAN": {"mean_conductivity_at_300_K_without_free_carriers_W_per_m_K": {"pure": 159, "1e17 per cm³": 159, "1e18 per cm³": 158, "1e19 per cm³": 150, "1e20 per cm³": 120, "1e21 per cm³": 71.3}, "defects_per_cm3_that_lower_it_by": {"a tenth": 2.2e+19, "half": 6.6e+20}, "with_1e20_defects_per_cm3": {"fall_at_300_K_percent": 25, "added_thermal_resistivity_at_300_K_m_K_per_kW": 2.1, "conductivity_at_300_K_with_part_of_the_scattering_W_per_m_K": {"the change of the bonds alone, as if the guest had no mass": 123}, "other_conductivities_W_per_m_K": {"at 200 K": {"pure": 285, "with_defects": 198}, "at 400 K": {"pure": 110, "with_defects": 87.6}, "at 600 K": {"pure": 67.1, "with_defects": 56.8}, "with boundaries that limit free paths to 20 nm, at 300 K": {"pure": 17.9, "with_defects": 15.5}, "with boundaries that limit free paths to 100 nm, at 300 K": {"pure": 46.2, "with_defects": 34.8}, "with boundaries that limit free paths to 1000 nm, at 300 K": {"pure": 95.0, "with_defects": 65.2}}, "below_which_half_of_the_heat_is_carried_by_relaxation_times_at_300_K": {"frequency_THz": {"pure": 3.1}, "free_path_nm": {"pure": 370}}, "mean_scattering_rates_of_phonons_at_300_K_per_ns": {"1 THz": {"by_the_defects": 0.0072, "by_their_bonds_alone": 0.0072, "in_the_pure_crystal": 0.95}, "1.5 THz": {"by_the_defects": 0.042, "by_their_bonds_alone": 0.042, "in_the_pure_crystal": 2.5}, "2 THz": {"by_the_defects": 0.24, "by_their_bonds_alone": 0.22, "in_the_pure_crystal": 5.5}, "3 THz": {"by_the_defects": 130, "by_their_bonds_alone": 77, "in_the_pure_crystal": 14}, "4 THz": {"by_the_defects": 74, "by_their_bonds_alone": 73, "in_the_pure_crystal": 41}, "6 THz": {"by_the_defects": 23, "by_their_bonds_alone": 18, "in_the_pure_crystal": 53}}}, "lowest_resonance": {"frequency_THz": 3.0}, "the_guest's_neighbours": [{"to": "2 Si", "distance_Å": 1.58, "stretching_constant_eV_per_Å2": 6.5}, {"to": "6 Si", "distance_Å": 3.06, "stretching_constant_eV_per_Å2": 0.6}], "principal_stiffnesses_against_moving_that_atom_alone_eV_per_Å2": {"H": [0.3, 0.3, 16.6]}}, "HSE06": {"no_result": "Its force constants in HSE06, in the small supercell, leave one distortion unstable, but relaxing along that gained under 1 meV. So either its well is too flat for these force constants to resolve, or the single k-point has softened it, and no harmonic scattering rates can be given."}, "PBEsol": {"no_result": "Relaxed in PBEsol with one k-point, it left r²SCAN's structure, so it was relaxed again with 4 symmetric ones. Its force constants, which have one k-point, then leave a distortion unstable, along which it gains under 1 meV with the symmetric ones. So that is probably the single k-point's doing, and no harmonic scattering rates can be given."}}, "agreement": "Fewer than two methods gave a result, so there's nothing to compare.", "structure": {"host": {"cell_in_Å": {"r²SCAN": {"a": 5.44}, "HSE06": {"a": 5.432}, "PBEsol": {"a": 5.436}}, "sites_in_r²SCAN": [["Si", "8a", 0.125, 0.125, 0.125]], "origin_choice": 2, "starting_structure": "a measured one from the Crystallography Open Database"}, "the_guest's_place_in_r²SCAN_as_fractions_of_the_cell": [0.5, 0.75, 0.25], "nearby_atoms_in_r²SCAN_in_Å_from_the_guest_with_x_along_a_and_y_in_the_plane_of_a_and_b": [["H", 0.0, 0.0, 0.0], ["Si", 0.91, -0.91, -0.91], ["Si", -0.91, 0.92, 0.91], ["Si", -2.1, -0.7, 2.1], ["Si", 2.1, -2.1, 0.7], ["Si", 0.7, 2.1, 2.1], ["Si", -2.1, 2.1, -0.7], ["Si", 2.1, 0.7, -2.1], ["Si", -0.7, -2.1, -2.1], ["Si", 3.41, 2.04, -0.67], ["Si", -2.04, -3.41, -0.67], ["Si", 2.04, 0.67, 3.41], ["Si", -0.67, -2.04, 3.41], ["Si", 0.67, 2.04, -3.41], ["Si", -2.04, -0.67, -3.41], ["Si", 2.04, 3.41, 0.67], ["Si", -3.41, -2.04, 0.67], ["Si", 3.41, -0.67, 2.04], ["Si", 0.67, -3.41, 2.04], ["Si", -0.67, 3.41, -2.04], ["Si", -3.41, 0.67, -2.04]]}, "notes": {"on all the methods": ["These values are for this defect alone, spread at random, with no clusters or precipitates. The higher concentrations may be far more than the crystal can dissolve.", "A charged defect comes with free carriers or with other defects that balance its charge, and their own scattering is left out, as is any heat that carriers conduct. For a shallow dopant, the free carriers can scatter more than the dopant does.", "Spin–orbit coupling is left out.", "In r²SCAN, the added resistivity at 1e20 per cm³ changes by 1.8% without the finest mesh of wavevectors, by relaxation times, and by 0.97% if the second neighbours' own force constants come from the strain alone.", "The pure crystal's own force constants and scattering rates were calculated once beforehand, in 83 core-hours, which the runs below leave out.", "VASP prints its BRMIX warning once in a charged cell's first, rough run, since that starts from neutral atoms' density. That one is harmless."], "on r²SCAN": ["The guest is held so loosely that it would move by 0.39 Å (root mean square) along its softest direction at 300 K, against 0.07 Å in the pure crystal. Harmonic force constants describe that poorly, so these values are rough."]}, "run_times": ["r²SCAN relaxation in VASP, 2 runs (65 to 217 atoms): 811 to 1,024 s each on 32 vCPUs (AMD EPYC).", "r²SCAN relaxation in VASP (65 atoms): 42 s on 16 vCPUs (AMD EPYC).", "r²SCAN force constants in VASP (65 atoms): 955 s on 16 vCPUs (AMD EPYC).", "the change in the force constants, and the supercell's stability, 8 runs: 1 to 2 s each on 4 vCPUs (AMD EPYC, Intel Xeon).", "r²SCAN force constants in VASP, 3 runs (217 atoms): 1,247 to 1,628 s each on 32 vCPUs (AMD EPYC).", "the T-matrix, and the Boltzmann equation in phono3py: 264 s on 16 vCPUs (Intel Xeon).", "the scattering's phase shifts, for any resonances: 81 s on 16 vCPUs (Intel Xeon).", "HSE06 relaxation in VASP, 2 runs (65 atoms): 256 to 545 s each on 16 vCPUs (AMD EPYC).", "HSE06 force constants in VASP, 3 runs (65 atoms): 976 to 1,720 s each on 16 vCPUs (AMD EPYC).", "PBEsol relaxation in VASP, 4 runs (65 atoms): 19 to 86 s each on 16 vCPUs (AMD EPYC, Intel Xeon).", "PBEsol force constants in VASP, 4 runs (65 atoms): 216 to 606 s each on 16 vCPUs (AMD EPYC, Intel Xeon).", "PBEsol relaxation in VASP, 3 runs (65 atoms): 75 to 124 s each on 32 vCPUs (AMD EPYC, Intel Xeon)."]}